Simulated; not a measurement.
{"formula": "Y2(SO4)3", "space_group": "R-3c", "property": "relaxed structure and formation energy", "method": {"name": "r²SCAN", "program": "dft", "known_error": "On oxides and halides in our tests, it missed measured formation enthalpies by 0.07 eV per atom and volumes by 1% on average. Its competing phases and elements may have used any of our builds. Put on one zero, their energies agreed within 0.13 meV per atom in nine of ten, but about one magnetic run in fifty ended in another state."}, "notes": ["A learned potential took the relaxation's first steps, and DFT finished it. No distortion of lower symmetry was looked for, except any that an order of spins or orbitals brings, so the crystal may be unstable against one.", "The hull is built from a list of measured and predicted phases of these elements, in the same method. Most of those were relaxed by a learned potential and then loosely by DFT, which in a few left the potential's cell as it was.", "In our tests the cohesive energies of 22 transition metals missed by 0.4 eV per atom on average, and a compound carries its elements' errors in proportion.", "A label such as O1 counts that element's sites, in the structure's order.", "The relaxed crystal is itself among the listed phases, one from the Materials Project.", "The gap in r²SCAN is typically 20 to 30% too narrow, by our tests."], "structure": {"cell": {"a": 9.215, "c": 23.733}, "sites": [["Y", "12c", 0, 0, 0.1433], ["S", "18e", 0.2844, 0, 0.25], ["O", "36f", 0.0278, 0.207, 0.2], ["O", "36f", 0.0308, 0.2158, 0.908]], "relaxed_in": "r²SCAN", "before_relaxation": {"source": "a calculated one from the Materials Cloud three-dimensional crystals database, as copied in the data set Massive Atomic Diversity", "space_group": "R-3c", "cell": {"a": 9.191, "c": 23.791}, "sites": [["Y", "12c", 0, 0, 0.1437], ["S", "18e", 0.2838, 0, 0.25], ["O", "36f", 0.0307, 0.2072, 0.2], ["O", "36f", 0.031, 0.2152, 0.9071]]}}, "values": {"formation_energy_eV_per_atom": -2.321, "energy_above_hull_meV_per_atom": 0, "cohesive_energy_eV_per_atom": 5.33, "band_gap_eV": 6.58, "gap_is_direct": false, "least_direct_gap_eV": 6.64, "density_g_per_cm3": 2.66, "volume_Å3_per_atom": 17.11, "magnetic_order": "none", "dimensions_of_bonding": 3, "is_polar": false, "nearest_neighbours_Å": {"S–O": 1.47, "Y–O": 2.23}, "neighbours": {"Y": "6 O (3 at 2.23 and 3 at 2.24 Å) [YO₆ octahedron]", "S": "4 O at 1.47 Å", "O1": "1 S at 1.47 Å and 1 Y at 2.24 Å", "O2": "1 S at 1.47 Å and 1 Y at 2.23 Å"}, "lowest_mixture_of_other_formulas": [{"formula": "Y2S6O21", "space_group": "P-1", "share_of_atoms": 0.682, "formation_energy_eV_per_atom": -1.872, "structure_is_by_analogy": true}, {"formula": "Y2O2(SO4)", "space_group": "C2/c", "share_of_atoms": 0.318, "formation_energy_eV_per_atom": -2.951, "structure_is_by_analogy": true}], "energy_above_that_mixture_meV_per_atom": -106}, "measured": ["Measured on Y2(SO4)3 (phase not stated): density 2.61 g/cm³.", "Measured on Y2(SO4)3 (phase not stated): density 2.606 g/cm³.", "Measured on Y2(SO4)3 (phase not stated): formation enthalpy -3952 kJ/mol (298 K).", "Measured on Y2(SO4)3 (phase not stated): formation enthalpy -2.409 eV/atom (298 K).", "Measured on Y2S3O12 (Pbcn): volume 15.91 Å³/atom (diffraction)."], "notes_on_the_results": {"notes": ["Through its 6 O, Y shares corners with 6 S. Through its 4 O, S shares corners with 4 Y.", "The formation energy is relative to hcp Y (ferromagnetic in r²SCAN, unlike the real metal; the moments lower that metal by about 40 meV per Y atom), orthorhombic S₈ and O₂ molecules.", "Another structure of this formula, one from the Materials Project in space group Pbcn, is level with the crystal, and its volume is about 5% smaller.", "No moments survive from a start with parallel spins.", "The band gap is indirect, from Γ to a point near k = (0.22, 0.22, 0). The least direct gap lies at a point near k = (0.25, 0.03, 0.32). Here k is in the reciprocal axes of the conventional cell."]}, "run_times": {"relaxation_and_ground_state": ["The learned potential PET-MAD, first guess at the structure, which DFT may not use (34 atoms): 17 s on 4 vCPUs (AMD EPYC).", "r²SCAN single point, 2 runs (34 atoms): 17 s (16 k-points, spin-polarised) and 32 s (4×4×4 k-mesh) on 4 vCPUs (Intel Xeon 6975P-C).", "r²SCAN relaxation (34 atoms, 16 k-points, 6 steps): 15 s on 4 vCPUs (Intel Xeon 6975P-C).", "r²SCAN single point with band energies, 2 runs (34 atoms, 16 k-points): 19 s (bands at 30 k-points) and 47 s (bands at 31 k-points) on 16 vCPUs (Intel Xeon).", "r²SCAN single point with band energies (34 atoms, 16 k-points, bands at 25 k-points): 49 s on 4 vCPUs (Intel Xeon Platinum 8259CL).", "Together these used 26 vCPU-minutes."]}}